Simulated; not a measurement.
{"formula": "ZnF2", "space_group": "P4_2/mnm", "property": "effective masses", "method": {"name": "r²SCAN without spin–orbit coupling or phonons, as the bare bands' conductivity masses, averaged over each edge's carriers at 300 K", "program": "The DFT code and BoltzTraP2 26.3.1", "known_error": "In our tests against HSE06 with spin–orbit coupling, r²SCAN's mean masses were 8% off for the electrons of 12 semiconductors and 13% off for the holes of nine, which were mostly too light."}, "notes": ["A carrier's mass is the harmonic mean over directions.", "The distance to the next band is the least at one k-point, among the states within 0.1 eV of the edge.", "The remaining notes are on the crystal's structure and ground state.", "The gap of a halide in r²SCAN is typically 25 to 35% too narrow, by our tests."], "structure": {"cell": {"a": 4.703, "c": 3.127}, "sites": [["Zn", "2a", 0, 0, 0], ["F", "4f", 0.3032, 0.3032, 0]], "relaxed_in": "r²SCAN", "starting_structure": "a calculated one from the Open Quantum Materials Database"}, "values": {"electron_mass_mₑ": 0.46, "electron_masses_by_direction_mₑ": {"in the ab plane": 0.47, "along c": 0.43}, "electron_density_of_states_mass_mₑ": 0.45, "effective_density_of_conduction_states_at_300_K_per_cm3": 7.6e+18, "conduction_bottom_at": "Γ", "distance_to_the_next_conduction_band_eV": "over 5", "hole_mass_mₑ": 2.8, "hole_masses_by_direction_mₑ": {"in the ab plane": 2.4, "along c": 4.2}, "hole_density_of_states_mass_mₑ": 4.7, "effective_density_of_valence_states_at_300_K_per_cm3": 2.5e+20, "valence_top_at": "Γ", "distance_to_the_next_valence_band_eV": 0.0}, "ground_state": {"method": "r²SCAN", "program": "dft", "energy_above_hull_meV_per_atom": 0, "magnetic_order": "none"}, "notes_on_the_results": {"notes": ["Electrons, whose edge lies at Γ: 0.47 mₑ in the ab plane and 0.43 along c, with a harmonic mean of 0.46. Their density-of-states mass, with all bands and valleys, is 0.45 mₑ. At the edge's own wavevector, the next band lies 6.04 eV higher. Among the states within 0.1 eV of the edge, that vertical distance falls to about 5.60 eV.", "The remaining notes are on the crystal's structure and ground state.", "The crystal's relaxation began in space group Pnnm with 6 atoms in the primitive cell, and ended within 0.03 Å of the higher symmetry of space group P4_2/mnm."]}, "run_times": {"this_property": ["r²SCAN single point with band energies, 6 runs (6 atoms, 128 k-points): from 6 s (bands at 90 k-points) to 8 s (bands at 320 k-points) on 4 vCPUs (AMD EPYC), summing to 41 s.", "BoltzTraP2, band interpolation and Boltzmann transport (6 atoms, 4 bands, 787 irreducible k-points): 51 s on 4 vCPUs (AMD EPYC).", "Together these used 6.1 vCPU-minutes."]}}